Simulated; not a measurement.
{"formula": "SrEu2SbI3", "space_group": "P4/mmm", "property": "magnetic ordering temperature, exchange couplings and magnons", "method": {"name": "r²SCAN+U (U = 5.4 eV on Eu) linear response, with a classical Monte Carlo", "program": "The DFT code and UppASD 6.0.2"}, "notes": ["These values belong to the calculated collinear order, which may well not be the real one, and another order would have others.", "The spins are turned slightly, with all the electrons free to relax, and the energy is mapped on E = −Σ J e·e over pairs of unit vectors, so a positive J favours parallel spins.", "The model leaves out anisotropy, which can hold a collinear order against a small gain.", "The Curie–Weiss temperature is much rougher than an ordering temperature, and can have the wrong sign where couplings compete.", "A coupling's neighbours are the number of such pairs that an atom of its first site has, on average.", "The values leave out spin–orbit coupling.", "The remaining notes are on the crystal's structure and ground state.", "r²SCAN can make the volume of a compound of divalent Eu 5% too small."], "caution": "Some of these results are doubtful; see the notes after them.", "structure": {"cell": {"a": 6.545, "c": 6.572}, "sites": [["Sr", "1a", 0, 0, 0], ["Eu", "2e", 0, 0.5, 0.5], ["Sb", "1b", 0, 0, 0.5], ["I", "1d", 0.5, 0.5, 0.5], ["I", "2f", 0, 0.5, 0]], "relaxed_in": "r²SCAN+rVV10", "starting_structure": "a calculated one from the Open Quantum Materials Database"}, "values": {"curie_temperature_K": null, "mean_field_temperature_K": null, "curie_weiss_temperature_K": -27, "model_keeps_the_order": false, "magnon_bandwidth_meV": null, "mean_spins_with_what_they_induce_μB": {"Eu": 7.0}, "chief_couplings": [{"pair": "Eu–Eu", "distance_Å": 4.63, "neighbours": 4, "J_meV": 0.05}, {"pair": "Eu–Eu", "distance_Å": 6.55, "neighbours": 2, "J_meV": -2.68}, {"pair": "Eu–Eu", "distance_Å": 6.55, "neighbours": 2, "J_meV": -0.38}, {"pair": "Eu–Eu", "distance_Å": 6.57, "neighbours": 2, "J_meV": -0.38}]}, "ground_state": {"method": "r²SCAN+rVV10", "program": "dft", "energy_above_hull_meV_per_atom": 18, "magnetic_order": "ferromagnetic", "kind_of_order_is_decided_in_this_method": false}, "notes_on_the_results": {"notes": ["Europium's couplings are weak, so they can be sensitive to the PAW data, to the U, and to the orbitals on which that acts, which here are orthogonalised pseudo-atomic ones.", "In this calculation it is an insulator.", "All of one atom's couplings add up to: Eu −6.88 meV. The model fades them out between 7 and 14 Å, and each sum is of the faded ones, though the chief couplings are given whole.", "Cooled in UppASD, the model ends in a spiral or canted state, 6.9 meV per spin below this order. In that state the Eu–Eu pairs at 6.55 Å that are parallel in this order have a mean cosine of −1.00, and the Eu–Eu pairs at 6.57 Å that are parallel in this order have a mean cosine of −1.00.", "In a classical Monte Carlo (UppASD) the cooled state orders at 14 K, against 26 K in mean field. Since that state isn't the collinear order that was calculated, neither of its temperatures is given as a value. Couplings from small turns may not hold so far from the calculated order, so they suggest only that turning some spins would lower it.", "The response is on a k-mesh of 125 points, with a smearing of 0.05 eV.", "The remaining notes are on the crystal's structure and ground state.", "The magnetic order is undecided, since the lowest states are too close to rank with confidence.", "The gap depends on the order: in r²SCAN+rVV10 and on the same k-points, another state, with opposed spins and no net moment, has a gap of 0.36 eV.", "r²SCAN puts europium's filled 4f states too high, which often closes a gap, and then makes its magnetic order unreliable. In that functional the crystal's electrons nearly fill whole bands, so the real one may well be a semiconductor.", "r²SCAN+rVV10 can choose the wrong magnetic order in a metal."]}, "run_times": {"this_property": ["r²SCAN+U single point (7 atoms, 48 k-points, spin-polarised, light settings): 22 s on 4 vCPUs (Intel Xeon).", "r²SCAN+U single point with exchange couplings (7 atoms, 5×5×5 k-mesh, spin-polarised): 15 min on 4 vCPUs (Intel Xeon).", "UppASD, classical Heisenberg Monte Carlo temperature scan with the model's ground state (2 spins and 80 couplings per cell, supercells of some thousands of spins): 1.7 min on 2 vCPUs (AMD EPYC).", "Together these used 66 vCPU-minutes."]}}